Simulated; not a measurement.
{"formula": "Fe3Al", "space_group": "Fm-3m", "property": "relaxed structure and ground state", "method": {"name": "PBE0", "program": "dft", "in_general": "The crystal is relaxed with density functional theory in a plane-wave PAW code, using PBE0, a hybrid functional with a quarter of exact exchange, with spin. DFT starts from a learned potential's guess (PET-MAD or PET-OMat) where that lies near the starting structure, and from the starting structure too where the guess goes far. A few collinear magnetic orders are tried wherever a moment survives, and the relaxation keeps the starting symmetry unless such an order lowers it. All this is at 0 K, for perfectly ordered crystals, without zero-point energy, spin–orbit coupling, a Hubbard U or long-range dispersion forces. Here r²SCAN relaxes each crystal first and searches its magnetic orders. PBE0 then relaxes it again on a coarser k-mesh, and its energy is corrected to the usual mesh by the change that r²SCAN shows between the two. In HSE06, where we tested it, that leaves an error of about 2 meV per atom in an insulator, and up to 20 in a metal. Where both functionals give a crystal no moments and a gap of over 0.15 eV, and r²SCAN shows that the coarser mesh displaces its structure, that is corrected in the same way.", "caveats": ["In a magnetic alloy or element, PBE0 has several states of the d orbitals, and one of lower symmetry may lie below this one. In our tests in HSE06 one did in four of eight such metals, by 0.04 to 0.21 eV per atom. Opposed spins can themselves lower the symmetry and reach such a state, so the difference between the two orders may be off by as much."]}, "notes": ["In a magnetic alloy or element, PBE0 has several states of the d orbitals, and one of lower symmetry may lie below this one. In our tests in HSE06 one did in four of eight such metals, by 0.04 to 0.21 eV per atom. Opposed spins can themselves lower the symmetry and reach such a state, so the difference between the two orders may be off by as much.", "PBE0 began from r²SCAN's result, and ran on a coarser k-mesh. Its energy is corrected to the usual mesh by the change that r²SCAN shows between the two, which in a metal leaves it uncertain by 5 to 20 meV per atom."], "structure": {"cell": {"a": 5.908}, "sites": [["Fe", "4a", 0, 0, 0], ["Fe", "8c", 0.25, 0.25, 0.25], ["Al", "4b", 0.5, 0.5, 0.5]], "relaxed_in": "PBE0", "starting_structure": "a calculated one from the Materials Project", "before_relaxation": {"space_group": "Fm-3m", "cell": {"a": 5.774}, "sites": [["Fe", "4a", 0, 0, 0], ["Fe", "8c", 0.25, 0.25, 0.25], ["Al", "4b", 0.5, 0.5, 0.5]]}}, "values": {"volume_Å3_per_atom": 12.89, "density_g_per_cm3": 6.27, "formation_energy_eV_per_atom": -0.124, "band_gap_eV": 0.0, "magnetic_order": "ferromagnetic", "net_spin_moment_μB_per_formula_unit": 8.91, "largest_atomic_spin_moment_μB": 3.24}, "notes_on_the_results": {"notes": ["Relaxed Fe₃Al: space group Fm-3m, 4 atoms in the primitive cell, 12.89 Å³ per atom, 6.27 g/cm³", "Neighbours: Fe1 has 8 Fe at 2.56 Å and 6 Al at 2.95 Å. Fe2 has 10 Fe (4 at 2.56 and 6 at 2.95 Å) and 4 Al at 2.56 Å. Al has 14 Fe (8 at 2.56 and 6 at 2.95 Å).", "Formation energy: −0.124 eV per atom, from ferromagnetic bcc Fe (space group Im-3m) and fcc Al (space group Fm-3m).", "Magnetism: ferromagnetic, with a net moment of 8.91 μB per formula unit (μ₀M = 2.014 T). The moments within atomic spheres, whose radii are about 0.4 of each atom's shortest bond and so grow with it, are Fe1 2.99, Fe2 3.24, Al −0.11 μB. r²SCAN searched the magnetic orders from nine collinear starts, and its best with opposed spins was then relaxed in PBE0 too. In PBE0 that lies 65 meV per Fe above parallel spins, give or take 27 on these k-meshes. In r²SCAN itself, the best order with opposed spins lies 121 meV per Fe above parallel spins.", "r²SCAN had relaxed the crystal to 12.10 Å³ per atom.", "Band gap (PBE0): none, so it is a metal."]}, "run_times": {"this_calculation": ["r²SCAN single point, 14 runs: from 3 s (4 atoms, 6×6×6 k-mesh, spin-polarised) to 14 s (8 atoms, 864 k-points, spin-polarised) on 4 vCPUs, summing to 93 s.", "r²SCAN single point, 2 runs (16 atoms, spin-polarised): 6 s (216 k-points, light settings) and 26 s (480 k-points) on 16 vCPUs.", "r²SCAN relaxation, 3 runs (spin-polarised): from 6 s (4 atoms, 9×9×9 k-mesh, 6 steps) to 48 s (8 atoms, 500 k-points, 7 steps) on 4 vCPUs, summing to 67 s.", "r²SCAN relaxation, 3 runs (spin-polarised): from 10 s (8 atoms, 392 k-points, 7 steps) to 67 s (16 atoms, 210 k-points, 11 steps) on 16 vCPUs, summing to 1.7 min.", "PBE0 single point, 4 runs (spin-polarised): from 92 s (4 atoms, 8×8×8 k-mesh) to 7.1 min (8 atoms, 256 k-points) on 16 vCPUs, summing to 17 min.", "PBE0 relaxation, 3 runs (spin-polarised): from 3.8 min (4 atoms, 8×8×8 k-mesh, 6 steps) to 11 min (8 atoms, 256 k-points, 6 steps) on 16 vCPUs (AMD EPYC), summing to 19 min.", "r²SCAN single point (8 atoms, 108 k-points, spin-polarised): 9 s on 4 vCPUs (AMD EPYC).", "Together these used 10 vCPU-hours."]}}